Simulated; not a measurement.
{"formula": "Zn5Se4S", "space_group": "R3m", "property": "quasiparticle band gap", "method": {"name": "G₀W₀ from r²SCAN, without phonons or spin–orbit coupling, but for the values that name the coupling", "program": "dft", "known_error": "In our tests on 44 semiconductors without heavy atoms, none an oxide, G₀W₀ from r²SCAN missed the measured band gap by 0.15 eV on average, and was more often too wide."}, "notes": ["For the gap with spin–orbit coupling, each band edge is moved as the coupling moves it in r²SCAN.", "The DFT code gives the quasiparticle levels, and our own scripts extrapolate them in plane waves and k-points and interpolate them onto a denser mesh of k-points."], "values": {"band_gap_eV": 2.75, "gap_type": "direct", "valence_top_at": "Γ", "conduction_bottom_at": "Γ", "least_direct_gap_eV": 2.75, "numerical_error_eV": 0.06, "quasiparticle_weight_at_valence_top": 0.78, "quasiparticle_weight_at_conduction_bottom": 0.81, "gap_between_the_same_states_in_r²SCAN_eV": 1.89, "gap_between_the_same_states_with_bare_exchange_eV": 8.7, "band_gap_with_spin_orbit_eV": 2.63, "least_direct_gap_with_spin_orbit_eV": 2.63}, "measured": ["Measured on ZnS0.2Se0.8 (P63mc): band gap 2.84 eV (nanostructure, UV-vis absorption edge)."], "structure": {"cell": {"a": 3.967, "c": 48.6}, "sites": [["Zn", "3a", 0, 0, 0], ["Zn", "3a", 0, 0, 0.1978], ["Zn", "3a", 0, 0, 0.3956], ["Zn", "3a", 0, 0, 0.5988], ["Zn", "3a", 0, 0, 0.7968], ["Se", "3a", 0, 0, 0.1474], ["Se", "3a", 0, 0, 0.5484], ["Se", "3a", 0, 0, 0.7464], ["Se", "3a", 0, 0, 0.9495], ["S", "3a", 0, 0, 0.3476]], "relaxed_in": "r²SCAN", "starting_structure": "a calculated one from the Materials Project"}, "ground_state": {"method": "r²SCAN", "program": "dft", "energy_above_hull_meV_per_atom": 8, "band_gap_eV": 1.89, "magnetic_order": "none"}, "notes_on_the_results": {"notes": ["On 25 k-points, with the screening and the empty bands cut off at 100 eV, G₀W₀'s gap is an unconverged 2.71 eV. Extrapolating the mesh, from 16 and 25 points, changes that by +0.04 eV. Extrapolating the basis, by runs with harder PAW files and cutoffs of up to 260 eV on a coarser mesh, and by a remainder that is fitted to higher cutoffs in small cells, changes it by 0.00 eV. The numerical error is about ±0.06 eV, mostly from the basis."]}, "run_times": {"this_property": ["G₀W₀@r²SCAN quasiparticle energies with their ground state, 5 runs (10 atoms): from 6 s (4 k-points, 566 bands, 100 eV screening cutoff) to 57 s (25 k-points, 566 bands, 100 eV screening cutoff) on 4 vCPUs (AMD EPYC), summing to 1.8 min.", "G₀W₀@r²SCAN quasiparticle energies with their ground state (10 atoms, 4 k-points, 2,187 bands, 260 eV screening cutoff): 20 s on 16 vCPUs (AMD EPYC).", "r²SCAN single point with band energies (10 atoms, 49 k-points, bands at 4 k-points): 9 s on 4 vCPUs (Intel Xeon 6975P-C).", "r²SCAN+SOC single point with band energies (10 atoms, 49 k-points, with a search for the band edges over many further k-points): 36 s on 4 vCPUs (Intel Xeon 6975P-C).", "Together these used 16 vCPU-minutes."]}}